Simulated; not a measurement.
{"material": "amorphous SiO₂/largely crystalline HfO₂ with an oxide layer of 75% Nb and 25% Sn", "family": "dipole layers between amorphous silica and largely crystalline hafnia", "design": {"dopant": "Nb", "codopant": "Sn", "share": 25}, "added_cations_1e14_per_cm2": {"Nb": 5.44, "Sn": 1.81}, "method": "Learned potentials made this structure. NEP89 quenched the two films, and PET-MAD relaxed them, and then, with every mass set to 25 u, melted the middle of the stack at 5000 K, held it at 3200 K for 4.5 ps, cooled it to 1400 K in 9 ps and then to 100 K, and relaxed it. r²SCAN at 500 eV (PAW, Γ point, dipole correction) then relaxed it for up to 12 steps, towards 0.12 eV/Å. Atoms tagged 0 stayed where the potentials put them, and those tagged 2 moved as one body. The undoped stacks' and crystalline oxides' values were calculated beforehand in the DFT code, with the same PAW files. A threshold shift is the vacuum step of a blank, which is the same stack with a layer of HfO₂, less this stack's.", "check_against_measurements": "This method missed its check: for six elements, differences between mean shifts were 0.32 V off, where 0.25 was allowed and predicting no change gives 0.44. That supports a large change's direction, and not its size. The other quantities are unchecked. No measured shift was compared for Nb. No measured shift was compared for Sn.", "limits": "There is no silicon channel, gate metal or fixed charge, and the layer was put at the interface by hand. The potentials have no explicit long-range electrostatics. PET-MAD's energies favour large dipoles more than r²SCAN's do, so it probably exaggerates differences between layers. The slab's free faces can set its gap. The melt's height is fixed by an assumed volume for each oxide, which the added thickness mostly repeats.", "note": "This is one small glass. Its step scatters from glass to glass by 0.6 to 1.2 V, depending on the layer, so only the mean of many is a prediction. A state's shares are as the DFT code divides it among the atoms, and another division would give other shares.", "zero_of_the_shifts": "The blank only adds HfO₂ to HfO₂, which should shift nothing, yet its vacuum step lies 0.26 ± 0.05 V from that of the stack with no layer, for an unknown cause. So the zero of these shifts is unsure by about that much, and those from the blank were mostly more negative than the measured ones. This layer's mean shift is negative from the blank and positive from the stack with no layer, so the calculation doesn't show which way it moves a threshold.", "threshold_shift_of_all_cells_V": {"mean": -0.261, "standard_error": 0.077, "cells": 123, "mean_from_the_stack_with_no_layer": 0.012}, "r2SCAN": {"vacuum_step_hafnia_less_silica_eV": -2.262, "slab_gap_eV": 3.304, "highest_filled_state_shares": {"Si": 0.02, "O": 0.96, "Hf": 0.01, "Sn": 0.01, "Nb": 0.01}, "lowest_empty_state_shares": {"Si": 0.0, "O": 0.32, "Hf": 0.06, "Sn": 0.0, "Nb": 0.62}, "threshold_shift_V": 1.411, "largest_force_left_eV_per_angstrom": 0.092, "dopants": {"Nb": {"effective_coordination_number": 4.48, "oxygen_bond_angstrom": 1.901, "share_of_its_oxygens_on_Si": 0.12, "share_of_its_oxygens_on_Hf": 0.77}, "Sn": {"effective_coordination_number": 4.89, "oxygen_bond_angstrom": 1.998, "share_of_its_oxygens_on_Si": 0.5, "share_of_its_oxygens_on_Hf": 0.3}}, "Si_O_Si_bridges": 43, "oxygens_on_one_Si": 10, "O_O_bonds": 0}, "structure_from_the_learned_potentials": {"cell_angstrom": [10.5, 10.5, 30.0], "elements": "Si O Si O O O O O O Si O O O O Si Si O Si O Si O O O O Si O Si Si O O Si O O Si Si Si O O O Si O Si O O O Si Si Si Si O O O O O O O O O O O Si Si O O Si O O Si O O O O O O O Hf Hf O O Hf O O O Hf O O Hf O Hf O O Hf O Hf O O Hf Hf O O Hf O O Hf O O O O Hf Hf Hf O O O O O Hf O Hf O O O O O O O O Hf Hf O O O Hf Hf Hf O O O O O O Hf Hf O O O Sn O O O Nb O Nb O Sn Nb Nb O O O O Nb O O O O O Nb O O O", "tags": "000101000011010100011110011110011111011001010010000110010001110111100011112121111121212121212111112212112121222211122122222112111221221212221222111111111111111111111111111", "positions_angstrom": [[9.522, 5.212, 6.573], [1.116, 10.161, 7.783], [8.882, 2.516, 6.566], [2.691, 9.646, 11.885], [2.77, 6.05, 5.74], [8.53, 2.808, 12.542], [8.828, 3.955, 5.789], [6.67, 3.954, 9.139], [2.35, 8.626, 5.858], [1.227, 9.735, 6.194], [10.421, 3.038, 14.925], [9.3, 5.367, 12.648], [7.623, 1.512, 6.299], [4.123, 8.262, 10.192], [9.323, 7.994, 6.512], [3.435, 4.43, 9.307], [2.025, 3.406, 5.478], [4.542, 7.228, 9.023], [2.175, 1.933, 7.528], [2.078, 0.614, 11.57], [0.109, 1.284, 9.233], [0.565, 0.596, 12.143], [5.086, 6.832, 13.045], [5.944, 7.46, 8.205], [6.15, 8.318, 6.825], [2.689, 2.055, 12.09], [9.19, 6.965, 12.331], [10.301, 8.097, 9.618], [2.532, 0.705, 9.973], [8.635, 5.38, 7.94], [1.447, 2.0, 6.071], [8.36, 1.096, 10.648], [6.181, 2.352, 11.086], [0.485, 7.55, 14.727], [9.462, 3.981, 11.858], [2.073, 3.579, 11.866], [1.71, 0.561, 5.35], [4.258, 3.072, 9.527], [8.582, 6.245, 20.936], [3.375, 7.465, 6.308], [9.518, 6.581, 5.73], [7.484, 1.735, 11.828], [7.717, 8.217, 6.405], [4.38, 5.718, 9.599], [3.365, 7.484, 7.934], [2.111, 4.739, 6.454], [2.658, 8.292, 10.952], [8.258, 4.146, 8.916], [6.875, 0.624, 7.465], [3.033, 4.495, 7.75], [9.944, 7.774, 8.018], [6.901, 0.867, 13.027], [0.453, 3.39, 12.074], [5.924, 9.937, 6.917], [8.842, 2.826, 8.164], [9.665, 9.497, 10.03], [4.935, 7.755, 5.853], [0.576, 4.932, 6.952], [10.242, 9.147, 5.824], [1.405, 8.217, 9.879], [9.223, 0.418, 9.467], [5.788, 2.676, 9.558], [5.98, 1.523, 8.457], [9.595, 7.118, 10.749], [6.451, 7.167, 13.837], [9.017, 4.214, 10.331], [10.216, 7.778, 13.302], [1.67, 0.915, 8.681], [10.326, 1.927, 6.194], [8.086, 10.448, 8.31], [2.22, 4.217, 10.362], [7.671, 7.389, 12.766], [3.917, 1.825, 15.996], [7.721, 3.434, 19.292], [1.519, 4.655, 24.645], [10.175, 7.867, 20.357], [8.524, 6.1, 23.115], [2.691, 4.486, 13.004], [10.273, 6.507, 18.86], [8.669, 5.224, 19.06], [8.586, 1.412, 20.985], [1.474, 0.944, 20.994], [6.767, 2.265, 22.639], [10.43, 2.289, 20.552], [1.512, 2.212, 24.582], [1.701, 3.532, 20.8], [3.267, 3.508, 24.221], [1.478, 6.35, 20.986], [6.769, 3.514, 24.226], [0.509, 1.54, 18.772], [5.022, 9.906, 24.642], [3.436, 2.557, 20.442], [10.266, 7.507, 22.624], [4.914, 5.253, 18.878], [1.104, 4.468, 17.36], [6.85, 6.073, 19.115], [10.477, 1.262, 13.929], [4.967, 10.405, 19.042], [6.772, 10.234, 22.828], [8.524, 9.912, 24.639], [6.743, 2.268, 20.567], [3.272, 4.978, 22.83], [4.926, 6.516, 20.878], [6.899, 7.579, 20.489], [10.268, 10.234, 22.818], [6.733, 1.411, 15.943], [3.266, 2.257, 22.634], [8.699, 4.28, 17.066], [5.022, 0.849, 23.119], [10.272, 8.761, 24.208], [1.519, 0.846, 23.107], [10.26, 2.261, 22.628], [3.282, 1.058, 19.075], [8.457, 8.775, 20.56], [4.674, 9.783, 17.106], [8.52, 2.219, 24.591], [5.022, 6.097, 23.118], [5.224, 3.669, 20.402], [3.273, 8.76, 24.212], [6.782, 7.513, 22.633], [3.275, 7.506, 22.629], [3.274, 10.23, 22.821], [5.016, 4.658, 24.65], [1.522, 8.816, 20.342], [5.07, 1.07, 20.978], [1.521, 7.464, 24.577], [3.268, 4.009, 18.928], [5.585, 1.393, 14.436], [7.483, 2.395, 17.438], [8.531, 7.469, 24.59], [6.771, 4.985, 22.836], [6.432, 1.263, 18.787], [8.52, 0.853, 23.113], [1.521, 6.092, 23.111], [1.5, 4.988, 19.347], [5.014, 2.215, 24.595], [10.153, 4.087, 19.73], [5.027, 7.465, 24.588], [8.521, 4.663, 24.646], [10.27, 4.979, 22.825], [4.043, 9.131, 20.333], [6.777, 8.762, 24.218], [10.267, 3.509, 24.217], [1.522, 9.906, 24.632], [2.439, 6.985, 11.827], [8.95, 1.097, 17.42], [5.978, 8.257, 16.866], [5.219, 6.454, 17.159], [1.569, 0.672, 14.853], [4.278, 10.321, 14.398], [1.418, 10.467, 19.049], [3.766, 5.384, 15.232], [3.135, 7.588, 20.582], [6.257, 8.374, 14.896], [3.225, 6.326, 13.486], [9.383, 9.835, 16.77], [5.423, 4.782, 15.603], [10.442, 6.05, 15.196], [5.773, 3.95, 17.336], [10.285, 9.438, 18.617], [2.093, 10.022, 17.387], [3.154, 0.24, 15.805], [2.083, 7.531, 14.597], [6.129, 8.676, 18.967], [6.782, 5.856, 14.827], [0.054, 8.536, 15.919], [7.921, 8.816, 17.007], [10.331, 4.445, 16.085], [5.546, 3.392, 14.362], [9.322, 0.133, 14.99], [3.13, 6.524, 19.018]]}, "structure_after_r2SCAN": {"cell_angstrom": [10.5, 10.5, 30.0], "elements": "Si O Si O O O O O O Si O O O O Si Si O Si O Si O O O O Si O Si Si O O Si O O Si Si Si O O O Si O Si O O O Si Si Si Si O O O O O O O O O O O Si Si O O Si O O Si O O O O O O O Hf Hf O O Hf O O O Hf O O Hf O Hf O O Hf O Hf O O Hf Hf O O Hf O O Hf O O O O Hf Hf Hf O O O O O Hf O Hf O O O O O O O O Hf Hf O O O Hf Hf Hf O O O O O O Hf Hf O O O Sn O O O Nb O Nb O Sn Nb Nb O O O O Nb O O O O O Nb O O O", "tags": "000101000011010100011110011110011111011001010010000110010001110111100011112121111121212121212111112212112121222211122122222112111221221212221222111111111111111111111111111", "positions_angstrom": [[9.522, 5.212, 6.573], [1.116, 10.161, 7.783], [8.882, 2.516, 6.566], [2.813, 9.637, 11.884], [2.77, 6.05, 5.74], [8.479, 2.862, 12.513], [8.828, 3.955, 5.789], [6.67, 3.954, 9.139], [2.35, 8.626, 5.858], [1.227, 9.735, 6.194], [10.733, 2.806, 14.833], [9.512, 5.313, 12.648], [7.623, 1.512, 6.299], [4.184, 8.291, 10.174], [9.323, 7.994, 6.512], [3.444, 4.427, 9.3], [2.025, 3.406, 5.478], [4.542, 7.228, 9.023], [2.175, 1.933, 7.528], [2.163, 0.574, 11.52], [0.13, 1.276, 9.241], [0.643, 0.478, 12.067], [5.304, 6.717, 12.896], [5.944, 7.46, 8.205], [6.15, 8.318, 6.825], [2.712, 2.023, 12.079], [9.411, 6.899, 12.304], [10.366, 8.107, 9.596], [2.587, 0.678, 9.933], [8.635, 5.38, 7.94], [1.447, 2.0, 6.071], [8.423, 1.142, 10.61], [6.186, 2.296, 11.08], [0.802, 7.415, 14.667], [9.501, 3.935, 11.827], [2.072, 3.536, 11.845], [1.71, 0.561, 5.35], [4.267, 3.075, 9.535], [9.021, 5.979, 20.824], [3.375, 7.465, 6.308], [9.518, 6.581, 5.73], [7.527, 1.725, 11.789], [7.717, 8.217, 6.405], [4.376, 5.722, 9.605], [3.365, 7.484, 7.934], [2.111, 4.739, 6.454], [2.732, 8.294, 10.942], [8.258, 4.146, 8.916], [6.875, 0.624, 7.465], [3.033, 4.495, 7.75], [9.944, 7.774, 8.018], [7.054, 0.743, 12.949], [0.464, 3.267, 11.987], [5.924, 9.937, 6.917], [8.842, 2.826, 8.164], [9.667, 9.476, 10.02], [4.935, 7.755, 5.853], [0.576, 4.932, 6.952], [10.242, 9.147, 5.824], [1.467, 8.276, 9.887], [9.242, 0.402, 9.447], [5.795, 2.67, 9.56], [5.98, 1.523, 8.457], [9.772, 7.075, 10.73], [6.67, 6.998, 13.707], [9.028, 4.236, 10.322], [10.443, 7.682, 13.304], [1.67, 0.915, 8.681], [10.326, 1.927, 6.194], [8.086, 10.448, 8.31], [2.236, 4.212, 10.365], [7.884, 7.32, 12.677], [4.137, 1.472, 15.923], [8.131, 3.2, 19.193], [1.966, 4.391, 24.533], [10.586, 7.593, 20.255], [8.971, 5.836, 23.003], [2.645, 4.453, 13.013], [10.713, 6.247, 18.754], [9.107, 4.966, 18.939], [9.023, 1.151, 20.875], [1.901, 0.664, 20.891], [7.214, 2.0, 22.527], [10.861, 2.015, 20.424], [1.96, 1.947, 24.47], [2.129, 3.247, 20.675], [3.715, 3.243, 24.109], [1.926, 6.063, 20.878], [7.216, 3.25, 24.113], [0.946, 1.252, 18.654], [5.469, 9.641, 24.529], [3.87, 2.287, 20.328], [10.713, 7.243, 22.512], [5.345, 4.971, 18.765], [1.505, 4.191, 17.243], [7.281, 5.811, 18.998], [10.702, 1.006, 13.916], [5.379, 10.158, 18.91], [7.219, 9.97, 22.716], [8.972, 9.648, 24.527], [7.178, 1.998, 20.447], [3.719, 4.714, 22.717], [5.36, 6.262, 20.781], [7.324, 7.301, 20.379], [10.716, 9.969, 22.706], [7.066, 1.219, 15.85], [3.714, 1.993, 22.521], [9.114, 4.084, 16.949], [5.469, 0.584, 23.007], [10.719, 8.497, 24.095], [1.967, 0.581, 22.994], [10.708, 1.997, 22.516], [3.696, 0.791, 18.966], [8.87, 8.504, 20.462], [5.066, 9.526, 17.003], [8.967, 1.955, 24.479], [5.469, 5.832, 23.006], [5.654, 3.4, 20.302], [3.72, 8.495, 24.099], [7.229, 7.248, 22.521], [3.723, 7.241, 22.517], [3.721, 9.966, 22.709], [5.463, 4.393, 24.537], [1.934, 8.524, 20.26], [5.51, 0.792, 20.869], [1.969, 7.2, 24.465], [3.699, 3.73, 18.818], [5.807, 1.146, 14.429], [7.852, 2.195, 17.319], [8.979, 7.204, 24.478], [7.218, 4.72, 22.724], [6.83, 1.034, 18.663], [8.967, 0.588, 23.001], [1.968, 5.827, 22.999], [1.933, 4.709, 19.226], [5.462, 1.95, 24.483], [10.58, 3.814, 19.616], [5.474, 7.201, 24.476], [8.968, 4.398, 24.534], [10.718, 4.714, 22.713], [4.42, 8.873, 20.178], [7.224, 8.498, 24.105], [10.714, 3.244, 24.105], [1.97, 9.641, 24.52], [2.569, 6.951, 11.779], [9.31, 0.887, 17.362], [6.334, 7.992, 16.788], [5.603, 6.187, 17.063], [1.797, 0.348, 14.767], [4.559, 10.016, 14.298], [1.84, 10.172, 18.972], [4.084, 5.296, 15.1], [3.561, 7.312, 20.473], [6.524, 8.142, 14.838], [3.448, 6.227, 13.369], [9.698, 9.608, 16.739], [5.698, 4.576, 15.461], [10.877, 5.877, 15.119], [6.143, 3.715, 17.193], [10.672, 9.196, 18.576], [2.506, 9.644, 17.331], [3.398, -0.122, 15.679], [2.399, 7.491, 14.509], [6.525, 8.414, 18.881], [7.014, 5.623, 14.608], [0.402, 8.363, 15.9], [8.27, 8.527, 16.941], [10.741, 4.244, 15.961], [5.678, 3.138, 14.29], [9.542, -0.126, 14.962], [3.568, 6.252, 18.908]]}, "run_times": ["melt and quench of 2 cells with the learned potential PET-MAD, 64 runs (171 atoms): 3,361 to 6,929 s each on 4 vCPUs (AMD EPYC, Intel Xeon).", "r²SCAN relaxation, 128 runs (171 atoms): 155 to 892 s each on 16 vCPUs (AMD EPYC, Intel Xeon).", "HSE06 single point, 4 runs (171 atoms): 633 to 824 s each on 16 vCPUs (AMD EPYC, Intel Xeon)."]}